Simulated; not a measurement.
{"formula": "RaCe2EuO6", "space_group": "Pmc2_1", "property": "relaxed structure and formation energy", "method": {"name": "r²SCAN", "program": "dft", "known_error": "On oxides and halides in our tests, it missed measured formation enthalpies by 0.07 eV per atom and volumes by 1% on average."}, "notes": ["DFT took every step of the relaxation. No distortion of lower symmetry was looked for, except any that an order of spins or orbitals brings, so the crystal may be unstable against one.", "The values with spin–orbit coupling rest on a further run, with no atom moved and the spins started along c. All the others leave it out.", "The hull is built from a list of measured and predicted phases of these elements, in the same method. Most of those were relaxed by a learned potential and then loosely by DFT, which in a few left the potential's cell as it was.", "A label such as O1 counts that element's sites, in the structure's order.", "Rough estimates, from structures that learned potentials relaxed, put some other structures of this formula higher, and DFT didn't calculate them.", "Nearly all the compounds of Ra from which the hull is built are copies of like elements' compounds, so a missing competing phase is likelier than usual.", "r²SCAN leaves the 4f electron of trivalent Ce at the Fermi level, which can make an insulator a metal. A partly filled 4f shell has several states in r²SCAN, and a calculation can end in one that is up to 0.1 eV per atom above the lowest. r²SCAN can make the volume of a compound of divalent Eu 5% too small.", "Radium has no stable isotope, so this crystal is radioactive.", "Its two gaps alone don't show whether spin–orbit coupling has inverted the bands.", "r²SCAN can choose the wrong magnetic order in a metal."], "caution": "Some of these results are doubtful; see the notes after them.", "structure": {"cell": {"a": 8.827, "b": 6.076, "c": 6.215}, "sites": [["Ra", "2a", 0, 0.2437, 0], ["Ce", "4c", 0.2624, 0.2459, 0.4697], ["Eu", "2b", 0.5, 0.2593, 0.9164], ["O", "2a", 0, 0.3043, 0.4618], ["O", "2b", 0.5, 0.1277, 0.5251], ["O", "4c", 0.2298, 0.0642, 0.7855], ["O", "4c", 0.323, 0.4551, 0.1754]], "relaxed_in": "r²SCAN", "before_relaxation": {"source": "a guess, made by putting other elements into another crystal's structure, with its cell estimated from like compounds, by learned potentials and a fit to DFT's volumes", "space_group": "Pmc2_1", "cell": {"a": 8.788, "b": 6.103, "c": 6.207}, "sites": [["Ra", "2a", 0, 0.246, 0], ["Ce", "4c", 0.2594, 0.2449, 0.4646], ["Eu", "2b", 0.5, 0.2629, 0.9112], ["O", "2a", 0, 0.3212, 0.4427], ["O", "2b", 0.5, 0.12, 0.5231], ["O", "4c", 0.2207, 0.0678, 0.7829], ["O", "4c", 0.3252, 0.4552, 0.1698]]}}, "values": {"formation_energy_eV_per_atom": -3.393, "energy_above_hull_meV_per_atom": 47, "cohesive_energy_eV_per_atom": 6.26, "band_gap_eV": 0.0, "states_at_fermi_level_per_eV_per_atom": 1.09, "unenhanced_sommerfeld_coefficient_mJ_per_K2_per_mol_of_atoms": 2.57, "density_g_per_cm3": 7.51, "volume_Å3_per_atom": 16.67, "magnetic_order": "ferromagnetic", "kind_of_order_is_decided_in_this_method": false, "net_moment_μB_per_formula_unit": 7.0, "formation_energy_with_spin_orbit_eV_per_atom": -3.401, "band_gap_with_spin_orbit_eV": 0.06, "dimensions_of_bonding": 3, "is_polar": true, "nearest_neighbours_Å": {"Ce–O": 2.22, "Eu–O": 2.45, "Ra–O": 2.66}, "neighbours": {"Ra": "10 O (4 at 2.66 to 2.89 and 6 at 3.28 to 3.37 Å) [2 more O at 3.94 Å]", "Ce": "6 O at 2.22 to 2.34 Å [CeO₆ octahedron, angles 80 to 97°]", "Eu": "8 O at 2.45 to 2.78 Å", "O1": "2 Ce at 2.34 Å (162° apart) and 4 Ra (2 at 2.76 to 2.89 and 2 at 3.34 to 3.37 Å)", "O2": "2 Ce at 2.24 Å and 2 Eu at 2.45 and 2.56 Å", "O3": "2 Ce at 2.22 and 2.27 Å (147° apart), 2 Ra at 2.66 and 3.28 Å and 1 Eu at 2.78 Å", "O4": "2 Ce at 2.29 Å (146° apart), 2 Eu at 2.54 and 2.77 Å and 1 Ra at 3.31 Å"}, "shortest_distances_of_other_pairs_Å": {"Ce–Eu": 3.48, "Ra–Ce": 3.73}, "lowest_mixture_of_other_formulas": [{"formula": "RaCeO3", "space_group": "Imma", "share_of_atoms": 0.5, "formation_energy_eV_per_atom": -3.37, "structure_is_by_analogy": true}, {"formula": "Ce3Eu5O12", "space_group": "I2_12_12_1", "share_of_atoms": 0.25, "formation_energy_eV_per_atom": -3.453, "structure_is_by_analogy": true}, {"formula": "CeEu2O4", "space_group": "Pbam", "share_of_atoms": 0.131, "formation_energy_eV_per_atom": -3.405, "structure_is_by_analogy": true}, {"formula": "Ce7O12", "space_group": "R-3", "share_of_atoms": 0.119, "formation_energy_eV_per_atom": -3.749, "structure_is_from": "the Materials Project"}], "energy_above_that_mixture_meV_per_atom": 47}, "notes_on_the_results": {"notes": ["The states at the Fermi level are averaged over about 0.1 eV. Its bands overlap so little that this average may be what gives it most of them, so they and the Sommerfeld coefficient are only rough.", "Through its 10 O, Ra shares faces with 2 Ra and 4 Ce, edges with 2 Ra, 4 Ce and 2 Eu, and corners with 4 Ra and 4 Eu. Through its 6 O, Ce shares faces with 2 Ra and 1 Eu, edges with 2 Ra and 2 Eu, and corners with 6 Ce (Ce–O–Ce 138 to 162°) and 1 Eu. Through its 8 O, Eu shares faces with 2 Ce, edges with 2 Ra, 4 Ce and 2 Eu, and corners with 4 Ra, 2 Ce and 2 Eu.", "The formation energy is relative to bcc Ra, fcc Ce, distorted bcc Eu (antiferromagnetic in r²SCAN) and O₂ molecules.", "The relaxed crystal is itself among the listed phases, one built by analogy with a form of BaCe₂EuO₆.", "The magnetic order is undecided, since the lowest states are too close to rank with confidence.", "Any gap is under 0.05 eV, as the valence and conduction bands touch or nearly do. r²SCAN puts europium's filled 4f states too high, which often closes a gap, and then makes its magnetic order unreliable. In that functional the crystal's electrons nearly fill whole bands, so the real one may well be a semiconductor."]}, "run_times": {"relaxation_and_ground_state": ["r²SCAN single point (20 atoms, 36 k-points, spin-polarised): 21 min on 4 vCPUs (Intel Xeon).", "r²SCAN single point, 18 runs (spin-polarised): from 2.5 min (20 atoms, 96 k-points, light settings) to 73 min (40 atoms, 50 k-points, light settings) on 16 vCPUs (Intel Xeon), summing to 6.5 h.", "r²SCAN single point, 5 runs (spin-polarised): from 20 min (40 atoms, 128 k-points) to 83 min (80 atoms, 24 k-points, light settings) on 32 vCPUs (Intel Xeon), summing to 4.3 h.", "r²SCAN relaxation, with its SCF unconverged, 3 runs (spin-polarised): from 8.0 min (20 atoms, 120 k-points) to 33 min (40 atoms, 128 k-points) on 16 vCPUs (Intel Xeon), summing to 51 min.", "r²SCAN relaxation, 2 runs (spin-polarised): 21 min (40 atoms, 72 k-points, 4 steps) and 74 min (20 atoms, 120 k-points, 12 steps) on 16 vCPUs (Intel Xeon).", "r²SCAN relaxation, 2 runs (40 atoms, spin-polarised, 9 steps): 77 min (128 k-points) and 97 min (54 k-points) on 32 vCPUs.", "r²SCAN single point, with its SCF unconverged, 4 runs (spin-polarised): from 18 min to 60 min (both of those: 40 atoms, 128 k-points) on 16 vCPUs (Intel Xeon), summing to 2.2 h.", "r²SCAN single point with band energies, 2 runs (20 atoms, 256 k-points, spin-polarised): 10 min (bands at 15 k-points) and 11 min (bands at 144 k-points) on 16 vCPUs (Intel Xeon).", "r²SCAN single point with density of states (20 atoms, 64 k-points, 512-point k-mesh for the density of states, spin-polarised): 8.4 min on 16 vCPUs (Intel Xeon).", "r²SCAN+SOC single point with density of states (20 atoms, 64 k-points, 512-point k-mesh for the density of states): 29 min on 16 vCPUs (Intel Xeon).", "r²SCAN+SOC single point with band energies, 2 runs (20 atoms, 64 k-points): 14 min (bands at 22 k-points) and 52 min (with a search for the band edges over many further k-points) on 16 vCPUs (Intel Xeon).", "Together these used 443 vCPU-hours."]}}